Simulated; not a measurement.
{"material": "4 layers of MoSe₂, stacked as AbA BaB AbA BaB", "series": ["4 layers of MoSe₂: the stacking changes"], "method": "Plane-wave PAW DFT in VASP, with static nuclei and a dipole correction, for a free-standing stack. It's relaxed in r²SCAN+rVV10 at 380 eV and 12×12 k-points, and again in each of rev-vdW-DF2, optB86b-vdW and LDA, on that method's own lattice. The lattice is the lone layer's. HSE06-D3(BJ) gives single points on the r²SCAN+rVV10 structures, at 350 eV and 6×6 k-points. Levels are generalised Kohn–Sham ones, on the mesh and the lines of symmetry, or for HSE06 on its mesh and at the main method's edges and valleys. Spin–orbit coupling is left out unless it's named, and starts with spin were tried in r²SCAN+rVV10. Each layer's type of structure is assumed, and it may never have been made in that form. The stacking is chosen, and keeps its threefold symmetry. It needn't be the lowest. The FFT grids are set by hand, so that compared runs share them, and VASP warns wherever one is under its accurate size.", "definitions": "A stacking's letters are its planes' sites from the bottom, with capitals for the anions and a space between layers. Two layers are parallel if the sites run the same way from the first plane of each to its second. The binding energy is against the layers alone on the same lattice, per area of one interface, and a spacing is between the facing planes of atoms. The potential's step is the electrostatic potential in the vacuum above less that below, and so is positive where the dipole points up. An electron's vacuum level is that much higher below than above. The polarisation is the dipole per area, which is ε₀ times the step. The moved electrons are those that cross the middle of a gap as the layers are put together.", "known_errors": ["Against measurements, r²SCAN+rVV10's mean absolute error, as a share of their mean, is 16% for the steps of BN's and four dichalcogenides' parallel stacks of 2 to 6 layers (chiefly Wang et al., arXiv:2108.07659, and Cao et al., arXiv:2407.20303; 14 values, mostly too low; 18% in changes between like cases, with 13 of 16 the right way; mark met); 0.3% for hexagonal layers' lattice constants, against their bulk crystals' (11 values, mostly too high; 2.2% in changes between like cases, with 53 of 53 the right way; mark met); 1.6% for the distances between layers' middles, against their bulk crystals' (13 values, mostly too high; 3.4% in changes between like cases, with 67 of 67 the right way; mark met). The marks are our own, and were set beforehand.", "r²SCAN+rVV10's steps are 10% off measured ones in bilayers and 20% in thicker stacks, for BN and dichalcogenides. It puts MoS₂'s above those of WS₂, MoSe₂ and WSe₂, where the one study of all four puts it lowest.", "The LDA has no long-range dispersion. Its binding energies in an early sample of bilayers differ from r²SCAN+rVV10's by 34% (144 cases, mostly below, and 50% at worst).", "Band edges and gaps weren't checked against measurements. These methods' gaps, HSE06's included, are usually under a free layer's quasiparticle gap."], "layers": [{"layer": "MoSe₂", "structure": "trigonal prismatic (H)", "r²SCAN+rVV10": {"own_lattice_constant_A": 3.302, "strain_percent": 0.0, "size_of_its_own_step_V": 0.0}}], "each_layer_against_the_one_below": ["antiparallel", "antiparallel", "antiparallel"], "lattice_constant_A": {"r²SCAN+rVV10": 3.302, "rev-vdW-DF2": 3.294, "optB86b-vdW": 3.291, "LDA": 3.244}, "binding_energy_meV_per_A2": {"r²SCAN+rVV10": 22.14, "LDA": 13.57}, "spacings_from_the_bottom_A": {"r²SCAN+rVV10": [3.255, 3.249, 3.255], "rev-vdW-DF2": [3.163, 3.165, 3.163], "optB86b-vdW": [3.174, 3.176, 3.174], "LDA": [3.049, 3.055, 3.049]}, "potential's_step_mV": {"r²SCAN+rVV10": 0.0, "rev-vdW-DF2": 0.0, "optB86b-vdW": 0.0, "LDA": 0.0, "HSE06-D3(BJ)": 0.0}, "methods_agree_on_its_sign": "too small to tell", "polarisation_pC_per_m": {"r²SCAN+rVV10": 0.0, "rev-vdW-DF2": 0.0, "optB86b-vdW": 0.0, "LDA": 0.0, "HSE06-D3(BJ)": 0.0}, "rise_of_the_mean_potential_at_the_atoms_from_each_layer_to_the_next_mV": {"r²SCAN+rVV10": [7.4, 0.0, -7.4], "rev-vdW-DF2": [9.7, 0.0, -9.7], "rev-vdW-DF2 with spin–orbit coupling": [9.5, 0.0, -9.5], "optB86b-vdW": [8.8, 0.0, -8.8], "LDA": [13.6, 0.0, -13.6], "HSE06": [7.6, 0.0, -7.6]}, "electrons_moved_up_across_each_gap_1e12_per_cm2": {"r²SCAN+rVV10": [-0.09, 0.0, 0.09]}, "gap_eV": {"r²SCAN+rVV10": 1.115, "rev-vdW-DF2": 0.931, "rev-vdW-DF2 with spin–orbit coupling": 0.919, "optB86b-vdW": 0.955, "LDA": 0.837, "HSE06": 1.532}, "valence_and_conduction_edges_against_the_vacuum_above_eV": {"r²SCAN+rVV10": [-5.255, -4.14], "rev-vdW-DF2": [-5.252, -4.321], "rev-vdW-DF2 with spin–orbit coupling": [-5.235, -4.316], "optB86b-vdW": [-5.216, -4.261], "LDA": [-5.208, -4.371], "HSE06": [-5.454, -3.922]}, "their_places": {"r²SCAN+rVV10": ["Γ, with 10%, 40%, 40% and 10% on the layers from the bottom", "0.56 of the way from Γ to K, with 14%, 36%, 36% and 14% on the layers from the bottom"], "rev-vdW-DF2 with spin–orbit coupling": ["Γ, with 10%, 40%, 40% and 10% on the layers from the bottom", "0.56 of the way from Γ to K, with 14%, 36%, 36% and 14% on the layers from the bottom"], "HSE06": ["Γ, with 10%, 40%, 40% and 10% on the layers from the bottom", "0.56 of the way from Γ to K, with 14%, 36%, 36% and 14% on the layers from the bottom"]}, "r²SCAN+rVV10_structure": {"cell_A": [[2.8598, -1.6511, 0.0], [2.8598, 1.6511, 0.0], [0.0, 0.0, 37.0]], "fractional_positions": {"Se": "0.0000 0.0000 0.1885; 0.0000 0.0000 0.2783; 0.3333 0.3333 0.3663; 0.3333 0.3333 0.4561; 0.0000 0.0000 0.5439; 0.0000 0.0000 0.6337; 0.3333 0.3333 0.7217; 0.3333 0.3333 0.8115", "Mo": "0.3333 0.3333 0.2334; 0.0000 0.0000 0.4112; 0.3333 0.3333 0.5888; 0.0000 0.0000 0.7666"}}, "run_times": ["r²SCAN+rVV10 relaxation in VASP, 3 runs (3 atoms): 43 to 107 s each on 8 vCPUs (AMD EPYC).", "r²SCAN+rVV10 relaxation in VASP (12 atoms): 615 s on 16 vCPUs (AMD EPYC).", "r²SCAN+rVV10 single point and bands in VASP (12 atoms): 199 s on 32 vCPUs (AMD EPYC).", "rev-vdW-DF2 relaxation in VASP, 3 runs (3 to 12 atoms): 55 to 420 s each on 8 vCPUs (AMD EPYC).", "rev-vdW-DF2 single point and bands in VASP (12 atoms): 224 s on 16 vCPUs (Intel Xeon).", "rev-vdW-DF2 single point and bands with spin–orbit coupling in VASP (12 atoms): 1,053 s on 32 vCPUs (AMD EPYC).", "optB86b-vdW relaxation in VASP, 3 runs (3 to 12 atoms): 57 to 525 s each on 8 vCPUs (AMD EPYC, Intel Xeon).", "optB86b-vdW single point and bands in VASP (12 atoms): 110 s on 16 vCPUs (AMD EPYC).", "LDA relaxation in VASP, 3 runs (3 to 12 atoms): 30 to 420 s each on 8 vCPUs (AMD EPYC).", "LDA single point and bands in VASP (12 atoms): 189 s on 16 vCPUs (AMD EPYC).", "r²SCAN+rVV10 single points with spin in VASP (12 atoms): 742 s on 16 vCPUs (Intel Xeon).", "r²SCAN+rVV10 single points of the layers, together and alone, in VASP (12 atoms): 460 s on 16 vCPUs (AMD EPYC).", "HSE06-D3(BJ) single point in VASP (12 atoms): 581 s on 32 vCPUs (AMD EPYC)."]}